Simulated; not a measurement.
{"formula": "CuHg2AlSe4", "space_group": "I-4", "property": "point defect", "of": {"defect": "Mg on Cu's site"}, "method": {"name": "HSE06 supercell at one k-point, with the atoms held where r²SCAN+rVV10 left them after a search in PBEsol, and corrected for its size", "program": "VASP 6.6.1, with our DFT code for the band gap and the permittivities, and pydefect 0.10.1 for the correction", "known_error": "Twenty donors' levels were 0.13 eV from measured ones on average, but the eight deeper than 0.1 eV were 0.3 off and the worst 1.2."}, "notes": ["Charges from +1 to −1 were calculated, in a supercell of 48 atoms whose images lie 10.9 Å apart. There, at one mean-value k-point, away from Γ, VASP relaxed eleven defect structures with PBEsol, and then, with r²SCAN+rVV10, the best at each charge that the defect held. A relaxation stops, often at its first step in the second functional, once it is predicted to gain under 4 meV more in the first or 8 meV in the second, and that gain is counted. One that runs out of steps may have up to 50 meV left. The size correction (after Kumagai and Oba) uses a static permittivity of 16.1 to 18.8 by axis, from our DFT code's perturbation theory with r²SCAN. That functional gives this crystal a direct gap of only 0.18 eV, so the permittivity is a rough one, from a coarse k-mesh that avoids the points of high symmetry.", "A shallow level's depth isn't the hybrid's own, since the model takes its mass and permittivity from the study in r²SCAN.", "The remaining notes are on the crystal's structure and ground state.", "r²SCAN+rVV10 puts Cu's and Ag's filled d levels too high, so such a compound's gap is typically 0.6 to 1.1 eV too narrow, and can close."], "caution": "Some of these results are doubtful; see the notes after them.", "structure": {"cell": {"a": 5.887, "c": 11.466}, "sites": [["Cu", "2a", 0, 0, 0], ["Hg", "2b", 0, 0, 0.5], ["Hg", "2c", 0, 0.5, 0.25], ["Al", "2d", 0, 0.5, 0.75], ["Se", "8g", 0.21, 0.2506, 0.8758]], "relaxed_in": "r²SCAN+rVV10", "starting_structure": "a calculated one from the Alexandria database"}, "values": {"host_band_gap_eV": 0.87, "stable_charges": [1, 0], "transition_levels": [{"charges": "+1/0", "above_valence_band_eV": 0.87, "below_conduction_band_eV": 0.0, "kind": "shallow donor"}]}, "ground_state": {"method": "r²SCAN+rVV10", "program": "our DFT code", "energy_above_hull_meV_per_atom": 7, "magnetic_order": "none"}, "notes_on_the_results": {"notes": ["VASP then ran HSE06 on two of the defect's structures and on the perfect cell, with the atoms held. Those are the states that were stable in r²SCAN or might become so, and the hybrid hasn't tested any other charge. The valence-band top is the perfect cell's highest level, moved by r²SCAN's step from its k-point to the true top, and the gap of 0.9 eV is HSE06's by our DFT code. These values leave out spin–orbit coupling, which narrows the ground state's gap by 0.05 eV.", "As the Fermi level rises through the gap, the defect's charge goes from +1 to 0. (+1/0) is shallow: no deeper state of its electron was found, and a hydrogen-like model with a calculated band mass of 0.075 free-electron masses binds it by under 0.01 eV. No negative state was found to be stable in the gap.", "Counting from the valence-band top, the study from r²SCAN+rVV10's energies, in the same gap, has (+1/0) shallow, under 0.01 eV from the conduction-band bottom by a hydrogen-like model.", "At a charge of +1, it has 4 Se at 2.53 Å, where Cu had 4 Se at 2.39 Å.", "In HSE06 some of the charge is in a band at a charge of 0, so that state is left out.", "At a charge of −1 the extra electrons spread widely from each of the search's usual starting structures that settled in PBEsol, whose conduction band lies too low. So four distorted starting structures were relaxed again at a k-point where that band lies 0.45 eV higher. The lowest structure that kept those electrons localised was relaxed in r²SCAN+rVV10 at the usual k-point, and kept them there too.", "These further numbers aren't settled. A state at a charge of 0 isn't counted, since some of the charge is in a band. If it is counted, then by HSE06's own states, at +1 and 0, (+1/0) lies 0.98 eV inside the conduction band. The energy of so spread an electron depends on the cell. At its one k-point, the perfect crystal's lowest empty level lies 1.19 eV above the conduction-band bottom, and the electron gains up to 0.11 eV by exchange with itself.", "With so narrow a gap in r²SCAN the bands are far from parabolic, so the band mass is rough, and so is a shallow level's depth. Only the nearest neighbours are listed, so longer bonds may be left out."]}, "run_times": {"this_property": ["Our DFT code, r²SCAN single point, 2 runs (8 atoms): 8 s (4×4×4 k-mesh) and 17 s (200 k-points) on 4 vCPUs (AMD EPYC).", "Our DFT code, r²SCAN single point with band energies, 4 runs (8 atoms): from 13 s (128 k-points, bands at 3 k-points) to 29 s (128 k-points, bands at 97 k-points) on 4 vCPUs (AMD EPYC), summing to 69 s.", "Our DFT code, HSE06 single point with band energies, 2 runs (8 atoms, 75 k-points): 59 s (bands at 1 k-point) and 81 s (bands at 3 k-points) on 16 vCPUs (AMD EPYC).", "Our DFT code, HSE06 single point (8 atoms, 75 k-points): 58 s on 16 vCPUs (AMD EPYC).", "Our DFT code, r²SCAN DFPT permittivity and Born charges with their ground state (8 atoms, 4×4×4 k-mesh): 3.1 min on 16 vCPUs (AMD EPYC).", "Our DFT code, r²SCAN DFPT Γ-point phonons with their ground state (8 atoms, 4×4×4 k-mesh): 12 min on 16 vCPUs (AMD EPYC).", "pydefect, finite-size charge corrections, 12 runs: 2 to 3 s each on 4 vCPUs, summing to 25 s.", "Its runs, timed or not, include those on the perfect crystal, and the semilocal search for the defect's structures."]}}